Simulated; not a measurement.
{"formula": "C40H28N2NiO6", "space_group": "P-1", "property": "band gap", "method": {"name": "HSE06, without phonons or spin–orbit coupling", "program": "dft", "known_error": "In our tests on 44 magnetic insulators of 3d metals, HSE06 missed the measured gap, mostly an edge of absorption, by 0.7 eV on average, and was usually too wide."}, "notes": ["The least direct gap is taken within one spin.", "Coordinates of k are in the reciprocal axes of the conventional cell.", "The remaining notes are on the crystal's structure and ground state.", "r²SCAN+rVV10 can choose the wrong magnetic order, or give one to a crystal that really has none."], "caution": "The crystal's structure or ground state is in some doubt; see the notes after the results.", "values": {"band_gap_eV": 2.11, "gap_type": "between opposite spins", "valence_top_at": "zone-boundary point k = (0.5, −0.5, 0.5)", "conduction_bottom_at": "zone-boundary point k = (0, 0.5, −0.5)", "least_direct_gap_eV": 2.18, "least_direct_gap_at": "zone-boundary point k = (0, 0.5, 0)"}, "structure": {"cell": {"a": 7.965, "b": 9.947, "c": 10.823, "alpha": 113.84, "beta": 96.99, "gamma": 106.4}, "sites": [["N", "2i", 0.2447, 0.061, 0.9384], ["H", "2i", 0.0246, 0.5748, 0.8999], ["H", "2i", 0.0562, 0.1143, 0.7186], ["H", "2i", 0.0869, 0.927, 0.5187], ["H", "2i", 0.1092, 0.3639, 0.926], ["H", "2i", 0.1779, 0.7225, 0.5445], ["H", "2i", 0.2107, 0.8296, 0.8146], ["H", "2i", 0.3043, 0.2971, 0.06], ["H", "2i", 0.2769, 0.8274, 0.1241], ["H", "2i", 0.3399, 0.0453, 0.3991], ["H", "2i", 0.4082, 0.5905, 0.7286], ["H", "2i", 0.3847, 0.6183, 0.9724], ["H", "2i", 0.459, 0.5657, 0.1862], ["H", "2i", 0.508, 0.1635, 0.6497], ["H", "2i", 0.5108, 0.8925, 0.7636], ["Ni", "1a", 0, 0, 0], ["C", "2i", 0.0189, 0.2055, 0.7057], ["C", "2i", 0.0001, 0.5356, 0.1907], ["C", "2i", 0.0487, 0.3466, 0.8227], ["C", "2i", 0.0619, 0.8174, 0.4263], ["C", "2i", 0.0836, 0.5583, 0.3237], ["C", "2i", 0.1164, 0.2899, 0.2382], ["C", "2i", 0.1136, 0.702, 0.4412], ["C", "2i", 0.142, 0.4403, 0.3416], ["C", "2i", 0.1833, 0.1887, 0.2798], ["C", "2i", 0.2829, 0.2511, 0.4227], ["C", "2i", 0.3039, 0.4047, 0.5176], ["C", "2i", 0.3021, 0.9507, 0.8561], ["C", "2i", 0.3567, 0.2121, 0.9953], ["C", "2i", 0.3583, 0.1646, 0.4725], ["C", "2i", 0.3964, 0.4718, 0.6586], ["C", "2i", 0.412, 0.8572, 0.1087], ["C", "2i", 0.4501, 0.2302, 0.6115], ["C", "2i", 0.4704, 0.9865, 0.8292], ["C", "2i", 0.4686, 0.3841, 0.7045], ["C", "2i", 0.4715, 0.7422, 0.0247], ["O", "2i", 0.0339, 0.2321, 0.1065], ["O", "2i", 0.1531, 0.0495, 0.1887], ["O", "2i", 0.2345, 0.4935, 0.4773]], "relaxed_in": "r²SCAN+rVV10", "starting_structure": "a measured one from the Crystallography Open Database"}, "ground_state": {"method": "r²SCAN+rVV10", "program": "dft", "energy_above_hull_meV_per_atom": 211, "band_gap_eV": 1.36, "magnetic_order": "ferromagnetic", "kind_of_order_is_decided_in_this_method": false}, "notes_on_the_results": {"notes": ["The valence top is in the minority spin, and the conduction bottom in the other.", "The remaining notes are on the crystal's structure and ground state.", "Its volume ends 7% smaller than in the measured structure from which it began. The calculation leaves out thermal and zero-point expansion.", "The magnetic order is undecided, since the lowest states are too close to rank with confidence. The spins lie 8.0 Å or more apart and hardly couple, so they would be paramagnetic at all but the lowest temperatures."]}, "run_times": {"this_property": ["HSE06 single point with band energies (77 atoms, 12 k-points, bands at 6 k-points, spin-polarised): 1.7 min on 32 vCPUs (Intel Xeon)."]}}